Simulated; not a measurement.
{"series": "elimination from an adsorbed fragment, as the cover of the other sites changes (reaction: SiH₂* → Si* + H₂(g); crystal: Si; face: (001)-2×1; bridging neighbouring atoms of two dimers in one row (Si and Si))", "what_changes": "the cover of the other sites", "about": "These values are gathered from the members' own records, and the series may have further members that aren't given here. A pair of members is compared in the methods that have both. The methods disagree on it if two put it in opposite orders, each by more than any stated margin, and it's otherwise too close to tell if one is within that margin. Signs are counted likewise. A percentage is null where the mean size is within the margin. Agreement between methods doesn't show that they're right.", "quantities": [{"quantity": "the barrier from the lowest earlier minimum on the surface to the saddle, in eV", "methods_and_checks": [{"for": ["H"], "about": "Plane-wave PAW DFT on slabs in the DFT code, with no zero-point terms. A learned potential proposed the structures, r²SCAN+rVV10 converged them, and any other method is a single point on those. This sort of step hasn't been checked against measurements. Where 17 of our saddles' energies from the gas were set against experiments, mostly for small molecules on silicon and metals, r²SCAN+rVV10 was off by 0.38 eV on average (70% of their mean size), and too low in 16. On the same structures the error was 0.30 eV (55%) in rev-vdW-DF2, 0.28 eV (51%) in RPBE. RPBE has no dispersion term, so can put a state that dispersion binds, as it does a large adsorbed molecule, far too high. The methods' agreement is therefore also counted without it. A value “on a cluster” is a hybrid's on the slab, corrected to the named method on a cluster that is cut from it, and so isn't independent of that hybrid's."}, {"for": ["none"], "about": "Plane-wave PAW DFT on slabs in the DFT code, with no zero-point terms. A learned potential proposed the structures, r²SCAN+rVV10 converged them, and any other method is a single point on those. This sort of step hasn't been checked against measurements. Where 17 of our saddles' energies from the gas were set against experiments, mostly for small molecules on silicon and metals, r²SCAN+rVV10 was off by 0.38 eV on average (70% of their mean size), and too low in 16. On the same structures the error was 0.30 eV (55%) in rev-vdW-DF2, 0.28 eV (51%) in RPBE. RPBE has no dispersion term, so can put a state that dispersion binds, as it does a large adsorbed molecule, far too high. The methods' agreement is therefore also counted without it."}], "members": [{"member": "H", "r²SCAN+rVV10": 1.96, "CCSD(T) on a cluster": 2.13, "HSE06-D3(BJ)": 2.0, "rev-vdW-DF2": 1.85, "RPBE": 1.86, "ωB97M-V": 2.08}, {"member": "none", "r²SCAN+rVV10": 1.95, "HSE06-D3(BJ)": 1.99, "rev-vdW-DF2": 1.84, "RPBE": 1.85}], "agreement": {"margin": 0.03, "all methods but CCSD(T) on a cluster and RPBE": {"on_each_member's_sign": {"agree": 2, "disagree": 0}, "on_each_pair's_order": {"agree": 0, "disagree": 0, "too_close_to_tell": 1}}, "all methods": {"on_each_member's_sign": {"agree": 2, "disagree": 0}, "on_each_pair's_order": {"agree": 0, "disagree": 0, "too_close_to_tell": 1}}, "HSE06-D3(BJ) against r²SCAN+rVV10": {"on_each_member's_sign": {"agree": 2, "disagree": 0}, "on_each_pair's_order": {"agree": 0, "disagree": 0, "too_close_to_tell": 1}, "mean_difference": 0.04, "mean_absolute_difference_as_percent_of_the_mean_size": 2.0, "mean_absolute_difference_in_changes_between_members_as_percent_of_their_mean_size": null}, "rev-vdW-DF2 against r²SCAN+rVV10": {"on_each_member's_sign": {"agree": 2, "disagree": 0}, "on_each_pair's_order": {"agree": 0, "disagree": 0, "too_close_to_tell": 1}, "mean_difference": -0.11, "mean_absolute_difference_as_percent_of_the_mean_size": 5.6, "mean_absolute_difference_in_changes_between_members_as_percent_of_their_mean_size": null}, "RPBE against r²SCAN+rVV10": {"on_each_member's_sign": {"agree": 2, "disagree": 0}, "on_each_pair's_order": {"agree": 0, "disagree": 0, "too_close_to_tell": 1}, "mean_difference": -0.1, "mean_absolute_difference_as_percent_of_the_mean_size": 5.1, "mean_absolute_difference_in_changes_between_members_as_percent_of_their_mean_size": null}}}, {"quantity": "the largest rise on the whole way from the reactants to the products, any desorption included, in eV", "methods_and_checks": [{"for": ["H"], "about": "Plane-wave PAW DFT on slabs in the DFT code, with no zero-point terms. A learned potential proposed the structures, r²SCAN+rVV10 converged them, and any other method is a single point on those. This sort of step hasn't been checked against measurements. Where 17 of our saddles' energies from the gas were set against experiments, mostly for small molecules on silicon and metals, r²SCAN+rVV10 was off by 0.38 eV on average (70% of their mean size), and too low in 16. On the same structures the error was 0.30 eV (55%) in rev-vdW-DF2, 0.28 eV (51%) in RPBE. RPBE has no dispersion term, so can put a state that dispersion binds, as it does a large adsorbed molecule, far too high. The methods' agreement is therefore also counted without it. A value “on a cluster” is a hybrid's on the slab, corrected to the named method on a cluster that is cut from it, and so isn't independent of that hybrid's."}, {"for": ["none"], "about": "Plane-wave PAW DFT on slabs in the DFT code, with no zero-point terms. A learned potential proposed the structures, r²SCAN+rVV10 converged them, and any other method is a single point on those. This sort of step hasn't been checked against measurements. Where 17 of our saddles' energies from the gas were set against experiments, mostly for small molecules on silicon and metals, r²SCAN+rVV10 was off by 0.38 eV on average (70% of their mean size), and too low in 16. On the same structures the error was 0.30 eV (55%) in rev-vdW-DF2, 0.28 eV (51%) in RPBE. RPBE has no dispersion term, so can put a state that dispersion binds, as it does a large adsorbed molecule, far too high. The methods' agreement is therefore also counted without it."}], "members": [{"member": "H", "r²SCAN+rVV10": 1.96, "CCSD(T) on a cluster": 2.13, "HSE06-D3(BJ)": 2.0, "rev-vdW-DF2": 1.85, "RPBE": 1.86, "ωB97M-V": 2.08}, {"member": "none", "r²SCAN+rVV10": 1.95, "HSE06-D3(BJ)": 1.99, "rev-vdW-DF2": 1.84, "RPBE": 1.85}], "agreement": {"margin": 0.03, "all methods but CCSD(T) on a cluster and RPBE": {"on_each_member's_sign": {"agree": 2, "disagree": 0}, "on_each_pair's_order": {"agree": 0, "disagree": 0, "too_close_to_tell": 1}}, "all methods": {"on_each_member's_sign": {"agree": 2, "disagree": 0}, "on_each_pair's_order": {"agree": 0, "disagree": 0, "too_close_to_tell": 1}}, "HSE06-D3(BJ) against r²SCAN+rVV10": {"on_each_member's_sign": {"agree": 2, "disagree": 0}, "on_each_pair's_order": {"agree": 0, "disagree": 0, "too_close_to_tell": 1}, "mean_difference": 0.04, "mean_absolute_difference_as_percent_of_the_mean_size": 2.0, "mean_absolute_difference_in_changes_between_members_as_percent_of_their_mean_size": null}, "rev-vdW-DF2 against r²SCAN+rVV10": {"on_each_member's_sign": {"agree": 2, "disagree": 0}, "on_each_pair's_order": {"agree": 0, "disagree": 0, "too_close_to_tell": 1}, "mean_difference": -0.11, "mean_absolute_difference_as_percent_of_the_mean_size": 5.6, "mean_absolute_difference_in_changes_between_members_as_percent_of_their_mean_size": null}, "RPBE against r²SCAN+rVV10": {"on_each_member's_sign": {"agree": 2, "disagree": 0}, "on_each_pair's_order": {"agree": 0, "disagree": 0, "too_close_to_tell": 1}, "mean_difference": -0.1, "mean_absolute_difference_as_percent_of_the_mean_size": 5.1, "mean_absolute_difference_in_changes_between_members_as_percent_of_their_mean_size": null}}}, {"quantity": "the reaction energy, in eV", "methods_and_checks": [{"for": ["H"], "about": "Plane-wave PAW DFT on slabs in the DFT code, with no zero-point terms. A learned potential proposed the structures, r²SCAN+rVV10 converged them, and any other method is a single point on those. This sort of step hasn't been checked against measurements. Where 17 of our saddles' energies from the gas were set against experiments, mostly for small molecules on silicon and metals, r²SCAN+rVV10 was off by 0.38 eV on average (70% of their mean size), and too low in 16. On the same structures the error was 0.30 eV (55%) in rev-vdW-DF2, 0.28 eV (51%) in RPBE. RPBE has no dispersion term, so can put a state that dispersion binds, as it does a large adsorbed molecule, far too high. The methods' agreement is therefore also counted without it. A value “on a cluster” is a hybrid's on the slab, corrected to the named method on a cluster that is cut from it, and so isn't independent of that hybrid's."}, {"for": ["none"], "about": "Plane-wave PAW DFT on slabs in the DFT code, with no zero-point terms. A learned potential proposed the structures, r²SCAN+rVV10 converged them, and any other method is a single point on those. This sort of step hasn't been checked against measurements. Where 17 of our saddles' energies from the gas were set against experiments, mostly for small molecules on silicon and metals, r²SCAN+rVV10 was off by 0.38 eV on average (70% of their mean size), and too low in 16. On the same structures the error was 0.30 eV (55%) in rev-vdW-DF2, 0.28 eV (51%) in RPBE. RPBE has no dispersion term, so can put a state that dispersion binds, as it does a large adsorbed molecule, far too high. The methods' agreement is therefore also counted without it."}], "members": [{"member": "H", "r²SCAN+rVV10": 1.3, "CCSD(T) on a cluster": 1.39, "HSE06-D3(BJ)": 1.34, "rev-vdW-DF2": 1.15, "RPBE": 1.07, "ωB97M-V": 1.46}, {"member": "none", "r²SCAN+rVV10": 1.26, "HSE06-D3(BJ)": 1.29, "rev-vdW-DF2": 1.09, "RPBE": 1.02}], "agreement": {"margin": 0.03, "all methods but CCSD(T) on a cluster and RPBE": {"on_each_member's_sign": {"agree": 2, "disagree": 0}, "on_each_pair's_order": {"agree": 1, "disagree": 0}}, "all methods": {"on_each_member's_sign": {"agree": 2, "disagree": 0}, "on_each_pair's_order": {"agree": 1, "disagree": 0}}, "HSE06-D3(BJ) against r²SCAN+rVV10": {"on_each_member's_sign": {"agree": 2, "disagree": 0}, "on_each_pair's_order": {"agree": 1, "disagree": 0}, "mean_difference": 0.035, "mean_absolute_difference_as_percent_of_the_mean_size": 2.7, "mean_absolute_difference_in_changes_between_members_as_percent_of_their_mean_size": 25.0}, "rev-vdW-DF2 against r²SCAN+rVV10": {"on_each_member's_sign": {"agree": 2, "disagree": 0}, "on_each_pair's_order": {"agree": 1, "disagree": 0}, "mean_difference": -0.16, "mean_absolute_difference_as_percent_of_the_mean_size": 12.5, "mean_absolute_difference_in_changes_between_members_as_percent_of_their_mean_size": 50.0}, "RPBE against r²SCAN+rVV10": {"on_each_member's_sign": {"agree": 2, "disagree": 0}, "on_each_pair's_order": {"agree": 1, "disagree": 0}, "mean_difference": -0.235, "mean_absolute_difference_as_percent_of_the_mean_size": 18.4, "mean_absolute_difference_in_changes_between_members_as_percent_of_their_mean_size": 25.0}}}]}